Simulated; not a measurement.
{"formula": "Mg(VO)2(PO4)2", "space_group": "P2_1/c", "property": "magnetic ordering temperature, exchange couplings and magnons", "method": {"name": "r²SCAN+U (U = 1 eV on V) fit to collinear orders' energies, with a classical Monte Carlo", "program": "The DFT code and UppASD 6.0.2", "known_error": "On oxides and fluorides with a U it was mostly too low, and came within a quarter of the measured ordering temperature for 7 of 9 in our first test but only 1 of 11 in a second, where it gave 0.1 to 2 times the measured one, and it was far too high for a ferromagnetic iodide."}, "notes": ["The couplings are from the energies of collinear orders, with the relaxed crystal held. 26 runs were made, in cells of up to 60 atoms. The k-meshes have 16 to 36 points.", "The magnons are from linear spin-wave theory without anisotropy.", "The Curie–Weiss temperature is much rougher than an ordering temperature, and can have the wrong sign where couplings compete.", "A coupling's neighbours are the number of such pairs that an atom of its first site has, on average.", "With the same couplings, quantum spins S would have mean-field and Curie–Weiss temperatures (S + 1)/S times as large as these classical ones.", "With a U the couplings and magnons may still be too strong. Classical spins order too low, which can hide that in the temperature.", "The remaining notes are on the crystal's structure and ground state.", "r²SCAN+U can choose the wrong magnetic order, or give one to a crystal that really has none.", "A U can give moments to a compound with one d electron that really has none, as it does the metal SrVO₃, and VO₂, whose ions really pair."], "structure": {"cell": {"a": 6.326, "b": 7.325, "c": 7.367, "beta": 90.28}, "sites": [["Mg", "2a", 0, 0, 0], ["V", "4e", 0.2588, 0.2197, 0.6702], ["P", "4e", 0.2503, 0.6211, 0.8741], ["O", "4e", 0.0582, 0.7489, 0.382], ["O", "4e", 0.2208, 0.0051, 0.2073], ["O", "4e", 0.2318, 0.1621, 0.8857], ["O", "4e", 0.2621, 0.508, 0.0471], ["O", "4e", 0.4438, 0.744, 0.8542]], "relaxed_in": "r²SCAN+U (U = 1 eV on V)", "starting_structure": "a guess, made by putting other elements into another crystal's structure, and relaxing or resizing it with learned potentials"}, "values": {"neel_temperature_K": 5.2, "mean_field_temperature_K": 15, "curie_weiss_temperature_K": -6.5, "model_keeps_the_order": true, "magnon_bandwidth_meV": 8.5, "fastest_magnon_speed_km_per_s": 1.9, "slowest_magnon_speed_km_per_s": 1.0, "mean_spins_with_what_they_induce_μB": {"V": 1.0}, "chief_couplings": [{"pair": "V–V", "distance_Å": 3.71, "neighbours": 2, "spins": "parallel", "J_meV": 0.58}, {"pair": "V–V", "distance_Å": 4.91, "neighbours": 2, "spins": "opposed", "J_meV": 0.06}, {"pair": "V–V", "distance_Å": 5.06, "neighbours": 2, "spins": "opposed", "J_meV": 0.07}, {"pair": "V–V", "distance_Å": 5.1, "neighbours": 1, "spins": "opposed", "J_meV": -2.55}, {"pair": "V–V", "distance_Å": 5.22, "neighbours": 1, "spins": "opposed", "J_meV": -0.47}, {"pair": "V–V", "distance_Å": 5.7, "neighbours": 1, "spins": "opposed", "J_meV": 0.0}, {"pair": "V–V", "distance_Å": 5.81, "neighbours": 1, "spins": "opposed", "J_meV": -0.01}, {"pair": "V–V", "distance_Å": 6.33, "neighbours": 2, "spins": "parallel", "J_meV": -0.09}, {"pair": "V–V", "distance_Å": 6.57, "neighbours": 1, "spins": "opposed", "J_meV": 0.01}, {"pair": "V–V", "distance_Å": 6.7, "neighbours": 1, "spins": "opposed", "J_meV": 0.01}, {"pair": "V–V", "distance_Å": 7.05, "neighbours": 1, "spins": "opposed", "J_meV": 0.03}, {"pair": "V–V", "distance_Å": 7.17, "neighbours": 1, "spins": "opposed", "J_meV": -0.01}, {"pair": "V–V", "distance_Å": 7.32, "neighbours": 4, "spins": "parallel", "J_meV": 0.0}, {"pair": "V–V", "distance_Å": 7.37, "neighbours": 2, "spins": "parallel", "J_meV": 0.04}]}, "ground_state": {"method": "r²SCAN+U", "program": "dft", "energy_above_hull_meV_per_atom": 0, "magnetic_order": "antiferromagnetic"}, "notes_on_the_results": {"notes": ["They are fitted to E = −Σ J e·e over pairs of unit vectors, so a positive J favours parallel spins. There are 15 couplings, out to 7.4 Å, which take in those of longer bonds. The fit misses the energies by 0.00 meV per spin, where those energies span 4.1 meV per spin.", "All of one atom's couplings add up to: V +3.78 meV. In such a sum each counts as positive where it favours this order. In the model, parallel spins lie 2.7 meV per spin above this order, with the structure held.", "In the model this order is stable against every small turn, so no spiral, canting or other order lies lower."]}, "run_times": {"this_property": ["r²SCAN+U single point, 26 runs (spin-polarised): from 10 s (30 atoms, 36 k-points) to 62 s (60 atoms, 18 k-points) on 16 vCPUs, summing to 12 min.", "UppASD, classical Heisenberg Monte Carlo temperature scan with the model's ground state and spin waves (4 spins and 44 couplings per cell, supercells of some thousands of spins): 36 s on 16 vCPUs (AMD EPYC).", "Together these used 3.4 vCPU-hours."]}}